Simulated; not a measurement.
{"title": "Diffusion of Ni through Nb₄N₃, by Nb vacancies", "series": ["Guests in Nb₄N₃, on the Nb site", "Ni in conducting nitrides, on a metal's site"], "method": "Plane-wave PAW DFT in our DFT code, in a neutral periodic cell of the ideal crystal, of fixed size, at 0 K, with no zero-point energy or spin–orbit coupling. The learned potential PET-OMat-S 1.0 proposed starting structures, and gives none of the values. r²SCAN relaxed them with quicker settings: a 2×2×2 k-mesh, a smearing of 0.2 eV, coarser grids, larger cores for a host's late metals, and plane waves that fade out around 390 eV. r²SCAN's energies are single points at those structures, on a 6×6×6 mesh (interpolated from a coarser one) with that cutoff at 510 eV and a search for lower electronic and magnetic states, and are extrapolated from a smearing of 0.1 eV to none. PBEsol, RPBE and optB86b-vdW gave single points on the coarse mesh, with spin only where r²SCAN has moments and with those structures stretched to each one's own lattice, and take r²SCAN's correction for the mesh.", "search": "The potential found 23 forms and tried 99 paths between them. r²SCAN then made 18 relaxations, screened the saddles that could matter by single points, and made 7 climbing-image elastic bands, from bent starts. No saddle's vibrations were calculated. The search allows one vacancy, within 5.5 Å of the guest, and at most one host atom on a wrong site, so it leaves out clusters of vacancies. This is diffusion through the perfect lattice, while in a real film grain boundaries are often much faster.", "definitions": "The migration barrier is the highest saddle of the lowest path found on which the guest can travel without end, over the defect's lowest form. The pair has to travel as a whole, so the vacancy must also get round the guest, or leave it and come back. A binding energy is positive where the two attract. The activation energies are the highest saddle over the lone guest on its site, with and without the cost of making the vacancy, and hold at low temperature while few guests are paired. But where a vacancy costs less than the binding energy, most guests on these sites are paired in equilibrium, so the one with equilibrium vacancies counts from the pair, and equals the migration barrier. Clusters aren't allowed for. A guest that prefers another sort of site has to pay that difference too. A removed host atom goes to a reservoir at either of two limits. Each is where the host meets that pure element (body-centred cubic Nb; N₂ gas) or, if that comes first, where the other element's vacancies cost nothing. Each method has its own limits, which are named as in r²SCAN. These are outer bounds, which ignore antisites, the host's other compounds and any that the guest would form. A relaxation volume is by how much the defect would swell the crystal at a fixed shape (which the bulk modulus also assumes), and directions are on the conventional cell's three axes.", "known_errors": "Against measurements, the main method's activation energies with equilibrium vacancies, taken at a pure element's chemical potential or midway between the two and not at these records' narrower limits, were 51% off on average (2.25 eV, and at worst 101% too high, for Mo in MoSi₂) for 10 cases in TiC, ZrC, NbC, NiAl, MoSi₂, TiSi₂, CoSi₂ and TiN, and 9 were too high. That misses our mark for the values. The other functionals erred alike. The cell's size and the search's limits explain a part. The rest, which wasn't tested, is probably that real samples are off stoichiometry, and diffuse by clusters of defects or along boundaries. So diffusion in a real film may be many decades faster. The barrier wasn't checked apart from the other terms. In tests, a final mesh 1.6 times as dense moved 9 barriers by 0.01 eV on average (0.4% of their size, and 0.03 eV at most), and 21 vacancies' formation energies by 0.03 eV on average (1.4% of their size, and 0.13 eV at most). Cells of twice the size moved 14 barriers by 0.09 eV on average (3.0% of their size, and 0.39 eV at most), and 12 vacancies' formation energies by 0.07 eV on average (2.3% of their size, and 0.29 eV at most). VASP in our DFT code's place moved 7 barriers by 0.01 eV on average (0.3% of their size, and 0.02 eV at most), and 4 vacancies' formation energies by 0.01 eV on average (0.3% of their size, and 0.02 eV at most). The search can miss a lower path or form. Of 53 routes that a test searched again, twice as hard and with other potentials, 4 ended with a saddle or a resting form over 0.1 eV lower, and 2 with one that much higher, by up to 23% of the barrier. Binding energies are less sure in proportion. The denser mesh moved 7 of them by 0.03 eV on average (9% of their size, and 0.06 eV at most), and the larger cells moved 10 by 0.04 eV (10%, and 0.14 eV at most).", "doubts": ["Some of these results are doubtful; see the notes after them."], "host": {"name": "Nb₄N₃", "structure": "Nb₄N₃ type, which is rock salt with ordered vacancies on a quarter of the nitrogen sites", "space_group": "I4/mmm (139)", "r²SCAN lattice constants, Å": [4.396, 4.396, 8.615], "r²SCAN bulk modulus, GPa": 299, "supercell": "112 sites, at least 12.31 Å from their images", "formation energy, eV per atom": {"r²SCAN": -1.13, "PBEsol": -1.17, "RPBE": -0.84, "optB86b-vdW": -1.16}, "r²SCAN mean Bader charges, e": {"Nb": 1.36, "N": -1.82}, "r²SCAN chemical potentials, in eV from the pure elements'": {"Nb-rich (where N vacancies cost nothing)": {"Nb": -0.1, "N": -2.51}, "N-rich (where Nb vacancies cost nothing)": {"Nb": -1.73, "N": -0.34}}}, "values": {"migration barrier, eV": {"r²SCAN": 3.59, "PBEsol": 3.31, "RPBE": 3.28, "optB86b-vdW": 3.38}, "vacancy's formation energy, eV": {"against pure Nb": {"r²SCAN": 1.73, "PBEsol": 2.21, "RPBE": 1.45, "optB86b-vdW": 2.07}, "Nb-rich (where N vacancies cost nothing)": {"r²SCAN": 1.63, "PBEsol": 2.2, "RPBE": 1.37, "optB86b-vdW": 2.05}, "N-rich (where Nb vacancies cost nothing)": {"r²SCAN": 0.0, "PBEsol": 0.16, "RPBE": 0.0, "optB86b-vdW": 0.04}}, "activation energy with equilibrium vacancies, eV": {"Nb-rich (where N vacancies cost nothing)": {"r²SCAN": 4.83, "PBEsol": 5.24, "RPBE": 4.11, "optB86b-vdW": 4.99}, "N-rich (where Nb vacancies cost nothing)": {"r²SCAN": 3.59, "PBEsol": 3.31, "RPBE": 3.28, "optB86b-vdW": 3.38}}, "binding energy of the lowest pair, eV": {"r²SCAN": 0.39, "PBEsol": 0.26, "RPBE": 0.55, "optB86b-vdW": 0.43}, "activation energy at a fixed concentration of vacancies, eV": {"r²SCAN": 3.2, "PBEsol": 3.04, "RPBE": 2.73, "optB86b-vdW": 2.95}, "the path's highest hop that moves the guest": {"in which": "the guest moves 1.74 Å", "its top over the lowest pair, eV": {"r²SCAN": 0.84, "PBEsol": 0.51, "RPBE": 0.68, "optB86b-vdW": 0.62}}, "directions": "That barrier is for travel within the (0 0 1) plane or any equivalent. A vacancy that goes further than 5.5 Å from the guest wasn't tried, and might open more directions at that barrier.", "migration barrier in all three dimensions (an upper bound), eV": {"r²SCAN": 3.63, "PBEsol": 3.33, "RPBE": 3.28, "optB86b-vdW": 3.38}, "agreement": "r²SCAN, PBEsol, RPBE and optB86b-vdW put the migration barrier from 3.28 to 3.59 eV, a spread of 9% of r²SCAN's value."}, "rates": {"about": "Each is log₁₀ of a rate in s⁻¹, as ν exp(−E/kT) with that functional's energy. ν is 4.3 THz, the frequency in a sine-shaped well of the limiting hop's r²SCAN height, length and mass. That leaves out the entropy and the number of equivalent hops, which can add two or more decades, and an error of 0.1 eV is 0.75 decades at 400 °C.", "one pair's passages over the highest saddle": {"100 °C": {"r²SCAN": -35.9, "PBEsol": -32.0, "RPBE": -31.7, "optB86b-vdW": -33.0}, "400 °C": {"r²SCAN": -14.3, "PBEsol": -12.1, "RPBE": -11.9, "optB86b-vdW": -12.7}, "800 °C": {"r²SCAN": -4.2, "PBEsol": -2.9, "RPBE": -2.8, "optB86b-vdW": -3.2}}}, "the lowest form, in r²SCAN": {"form": "The guest lies off the sites, 0.88 Å from the nearest. Empty sites: Nb (0.9 Å from the guest), Nb (3.3 Å from the guest).", "guest's nearest atoms' distances, Å": {"N": [2.41, 2.41, 2.41, 2.41], "Nb": [2.58, 2.58, 2.58, 2.58]}, "guest's Bader charge, e": -0.22, "guest's Bader volume, Å³": 14.1, "guest's moment, μB": 0.0, "relaxation volume, Å³": -4.6, "atoms around the guest (x y z from it, Å)": "N 0.00 2.20 0.97; N -2.20 0.00 0.97; N 2.20 0.00 0.97; N 0.00 -2.21 0.97; Nb 0.00 2.28 -1.21; Nb -2.28 0.00 -1.21; Nb 2.28 0.00 -1.20; Nb 0.00 -2.28 -1.20; N 0.00 0.00 3.19; Nb -2.15 2.15 1.05; Nb 2.15 2.15 1.05; Nb -2.15 -2.15 1.05; Nb 2.15 -2.15 1.05; N -2.19 2.19 -1.19; N 2.19 2.19 -1.19; N -2.19 -2.19 -1.19; N 2.19 -2.19 -1.19"}, "the highest saddle, in r²SCAN": {"on a hop in which": "an atom of Nb moves 2.97 Å", "that atom's nearest atoms' distances, Å": {"N": [2.05, 2.32, 2.51, 2.65], "Nb": [2.62]}, "guest's nearest atoms' distances, Å": {"N": [2.0, 2.0, 2.24, 2.25]}, "guest's Bader charge, e": 0.49, "guest's Bader volume, Å³": 12.1, "guest's moment, μB": 0.9, "relaxation volume, Å³": -5.8, "atoms around the guest (x y z from it, Å)": "N 0.08 -0.03 -1.99; N 0.06 -0.02 2.00; N -2.24 -0.05 0.07; N 2.25 -0.02 0.02; Nb 0.08 2.10 -2.11; Nb -2.11 -0.11 -2.13; Nb 0.08 2.09 2.16; Nb -2.16 2.11 0.03; Nb 0.13 -2.10 2.20; Nb -0.05 -2.14 -2.17; Nb -2.11 -0.03 2.29; Nb 2.30 2.13 0.02; Nb 2.26 -2.18 0.01; Nb 2.28 -0.02 -2.21; Nb 2.25 -0.04 2.25"}, "path": {"about": "Energies here are r²SCAN's with the quicker settings, over form A, which is the lowest with the final ones. These hops can be repeated without end, and each round advances the guest by 4.4 Å along [1 0 0] on average.", "forms": {"A": {"energy, eV": 0.0, "form": "The guest lies off the sites, 0.88 Å from the nearest. Empty sites: Nb (0.9 Å from the guest), Nb (3.3 Å from the guest)."}, "B": {"energy, eV": 0.64, "form": "The guest lies off the sites, 1.44 Å from the nearest. Empty sites: Nb (1.4 Å from the guest), Nb (1.7 Å from the guest)."}, "C": {"energy, eV": 0.26, "form": "The guest is on a site of Nb, 0.09 Å from its centre. Empty site: Nb (3.0 Å from the guest)."}, "D": {"energy, eV": 0.89, "form": "The guest is on a site of Nb, 0.05 Å from its centre. Empty site: Nb (3.1 Å from the guest)."}, "E": {"energy, eV": 0.43, "form": "The guest is on a site of Nb, 0.01 Å from its centre. Empty site: Nb (5.3 Å from the guest)."}, "F": {"energy, eV": 0.96, "form": "The guest is on a site of Nb, 0.03 Å from its centre. Empty site: Nb (4.4 Å from the guest)."}}, "hops": [{"from": "A", "to": "B", "in which": "an atom of Nb moves 2.96 Å", "top, eV": 3.37}, {"from": "B", "to": "C", "in which": "the guest moves 1.74 Å", "top, eV": 0.81}, {"from": "C", "to": "D", "in which": "an atom of Nb moves 3.01 Å", "top, eV": null, "note": "Its top wasn't converged in DFT, but was judged to lie below the highest."}, {"from": "D", "to": "E", "in which": "an atom of Nb moves 2.97 Å", "top, eV": 3.57}, {"from": "E", "to": "F", "in which": "an atom of Nb moves 3.01 Å", "top, eV": null, "note": "Its top wasn't converged in DFT, but was judged to lie below the highest."}, {"from": "F", "to": "E", "in which": "an atom of Nb moves 3.01 Å", "top, eV": null, "note": "Its top wasn't converged in DFT, but was judged to lie below the highest."}, {"from": "E", "to": "D", "in which": "an atom of Nb moves 2.97 Å", "top, eV": 3.57}, {"from": "D", "to": "C", "in which": "an atom of Nb moves 3.01 Å", "top, eV": null, "note": "Its top wasn't converged in DFT, but was judged to lie below the highest."}, {"from": "C", "to": "B", "in which": "the guest moves 1.74 Å", "top, eV": 0.81}, {"from": "B", "to": "A", "in which": "an atom of Nb moves 2.96 Å", "top, eV": 3.37}]}, "notes_on_the_results": {"doubts": ["The search stopped with hops still untried that might give a lower path."]}, "run_times": ["r²SCAN relaxation of the perfect supercell, in our DFT code (112 atoms): 61 s on 16 vCPUs (AMD EPYC).", "r²SCAN single points at the full cutoff, on the fine mesh with a search for lower electronic states, and on the coarse mesh, in our DFT code, 9 runs (111 to 112 atoms): 628 to 1,740 s each on 16 vCPUs (AMD EPYC, Intel Xeon).", "single points in PBEsol, RPBE, optB86b-vdW, in our DFT code, 4 runs (111 to 112 atoms): 123 to 2,592 s each on 8 vCPUs (AMD EPYC, AMD EPYC 9755).", "relaxations of a reference crystal or molecule in each functional, in our DFT code, 8 runs (1 to 7 atoms): 7 to 106 s each on 8 vCPUs (AMD EPYC).", "a search for forms and paths with the learned potential PET-OMat-S 1.0, which only proposes structures (111 atoms): 879 s on 8 vCPUs (AMD EPYC).", "a stretch of the search for the lowest path, which is many r²SCAN relaxations and elastic bands, in our DFT code, 6 runs (111 atoms): 308 to 4,584 s each on 16 vCPUs (AMD EPYC, Intel Xeon).", "single points in HSE06, in our DFT code (111 atoms): 52 s on one H100.", "a search for single sites' forms with the learned potential PET-OMat-S 1.0, which only proposes structures, 2 runs (111 to 112 atoms): 136 to 933 s each on 4 vCPUs (AMD EPYC, Intel Xeon).", "r²SCAN relaxations of one site, in our DFT code, 2 runs (111 to 112 atoms): 589 to 590 s each on 8 vCPUs (AMD EPYC)."]}